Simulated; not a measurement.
{"property": "hyperfine couplings of a paramagnetic defect, as ESR and ENDOR would see them", "host": "SiGe, ordered as zinc blende (the real alloy is random)", "formula": "SiGe", "defect": "S on a site of Si", "symbol": "S_Si", "charge": 1, "spin_S": "1/2", "method": "Every coupling is calculated by DFT, and not measured, in the plane-wave PAW program VASP 6.6.1 (a patched build), with the tensors as in Szász, Hornos, Marsman and Gali (Phys. Rev. B 88, 075202). Each is under its method's name: the screened hybrid HSE06; DD-PBE0, an unscreened hybrid with a share of 1/ε∞ = 0.081 of exact exchange (with ε∞ from HSE06 in our DFT code); the meta-GGA r²SCAN; or the GGA PBEsol. With less exact exchange a trapped carrier tends to spread further. The cell has 216 sites, on r²SCAN's lattice from our DFT code, with the Γ point alone, a cutoff of 280 eV and the PAW files Ge_GW, S_GW and Si_GW. The starting structure and the spin came from an earlier search over sites, shapes and spins, in r²SCAN and HSE06 in our DFT code. HSE06 relaxed it at that spin, aiming at forces under 0.05 eV/Å. Each method was then made self-consistent at that one structure and spin, from HSE06's orbitals. To show the one k-point's error, which is probably smaller in the hybrids, PBEsol was also run on a 2×2×2 Monkhorst–Pack mesh. It leaves out the frozen core's polarisation at Ge, S and Si. No quadrupole coupling is given for Ge, as the field gradient there depends too much on the PAW file or on spin–orbit coupling. The calculation is scalar-relativistic, with no spin–orbit coupling, and so has no g shift and no orbital term. It has no vibrations either. Nuclear spins, moments and abundances are from EasySpin's table, after Stone (IAEA INDC(NDS)-0658 and 0650).", "lab_check": "For nuclei other than transition-metal guests' own, the method passed its check against 73 measured couplings of 45 centres: HSE06's median error in a coupling's size was 7%, with 65 within 30%. DD-PBE0's was 7%, r²SCAN's 10% and PBEsol's 19%. HSE06's median error in 16 measured quadrupole couplings' sizes was 8%, and 58 of 71 centres had the point group of their source's model. Signs weren't checked, and many of the measured values were read from abstracts or from others' tables. Another 8 measured centres have no finished calculation.", "known_error": "In tests in HSE06 on a few centres, the largest coupling of the atom with the most spin changed by up to 7% in a cell twice as large (5 centres, in SiC, AlN, Si₃N₄ and HfO₂), by up to 3% with a higher cutoff and finer grids (9 centres), and by under 1% when relaxed further (10). In the first two of those tests, weaker couplings changed by up to 11% and 6%. All of those were at the Γ point. For five more centres in smaller cells of InGaZnO₄, In₂O₃ and ZnO, three of them at a mean-value point, the higher cutoff and finer grids changed none by over 4%. In narrower gaps the spin reaches further, and the errors are larger: for Se⁺ in Si, in PBEsol, 512 sites on a mesh changed the nearest Si's coupling by about 20%, and a weaker one by over a factor of two. Each PAW file was tested on a few small radicals or free ions, against all-electron X2C in PySCF in the same functional, with the coupling's operator by our own code. Each isotope below has VASP's error in a for the worst test with s-like spin, and for the worst with pure p or d spin, whose a comes from polarisation alone, where there was such a test. Those errors are percentages of the all-electron HSE06 value, and a positive one lies on the side away from zero. With p or d spin, much of r²SCAN's and PBEsol's difference from HSE06 in a is this error in the core's treatment, so b and the atoms' spins compare the functionals more fairly. The field gradients weren't tested in that way. Quadrupole couplings of B, Zn, Ga, Ge and In may be somewhat off. Searching 47 defects again, with three times the random moves, found a state that was over 0.1 eV lower at 5 of their 154 stable charges (3%), all in oxides.", "definitions": "Couplings are for H = S·A·I, with the state's whole spin S, and include the sign of the isotope's magnetic moment. The isotropic part a is the contact term. The axial part b is half of the dipolar principal value of largest size, so an axial tensor has a + 2b along its axis and a − b across it. At g = 2, 28.0 MHz splits a line by 1 mT. Vzz is the electric field gradient's principal value of largest size, and η is |Vxx − Vyy|/|Vzz|. In the methods other than HSE06, b and Vzz are from the principal values whose axes lie nearest to HSE06's. An atom's spin is the net spin, in electrons, of all the space that is nearer to it than to any other atom, so a vacancy's is shared among its neighbours. The parts by angular momentum are those within its PAW sphere, which misses much of a diffuse orbital and can take in some of a neighbour's. Places are in Å from the defect's middle. They and the axes are in the Cartesian frame of the primitive cell below. A small v is a vacancy.", "notes": ["This state was started from the undistorted site by our choice, since the search's one k-point, off Γ, had made one of its four neighbours differ."], "structure_in_HSE06": {"in_words": "One S lies on a 4-fold site of Si, with 4 Ge at 2.51 Å.", "atoms_as_element_x_y_z_spin": ["S 0.00 0.00 0.00 0.05", "Ge 1.45 1.45 -1.45 0.12", "Ge 1.45 -1.45 1.45 0.12", "Ge -1.45 -1.45 -1.45 0.12", "Ge -1.45 1.45 1.45 0.12"]}, "spin_on_all_atoms_by_element": {"HSE06": {"Ge": 0.69, "S": 0.04, "Si": 0.26}, "DD-PBE0": {"Ge": 0.67, "S": 0.06, "Si": 0.28}, "r²SCAN": {"Ge": 0.69, "S": 0.05, "Si": 0.27}, "PBEsol": {"Ge": 0.64, "S": 0.06, "Si": 0.3}, "PBEsol on the mesh": {"Ge": 0.63, "S": 0.06, "Si": 0.3}}, "isotopes": {"³³S": {"I": "3/2", "γ/2π_MHz/T": 3.272, "Q_barn": -0.0678, "natural_abundance_percent": 0.76, "tests_on_radicals": {"with s-like spin": {"all_electron_a_in_HSE06_MHz": 230, "VASP's_error_percent": {"HSE06": 1, "r²SCAN": -3, "PBEsol": 3}}, "with pure p spin": {"all_electron_a_in_HSE06_MHz": 34.3, "VASP's_error_percent": {"HSE06": -1, "r²SCAN": -18, "PBEsol": 18}}, "VASP's_error_in_b_in_HSE06_percent": 0}}, "⁷³Ge": {"I": "9/2", "γ/2π_MHz/T": -1.49, "Q_barn": -0.19, "natural_abundance_percent": 7.73, "tests_on_radicals": {"with s-like spin": {"all_electron_a_in_HSE06_MHz": -209, "VASP's_error_percent": {"HSE06": 1, "r²SCAN": -2, "PBEsol": 1}}, "with pure p spin": {"all_electron_a_in_HSE06_MHz": -60.2, "VASP's_error_percent": {"HSE06": -3, "r²SCAN": -14, "PBEsol": 0}}, "VASP's_error_in_b_in_HSE06_percent": 1}}, "²⁹Si": {"I": "1/2", "γ/2π_MHz/T": -8.465, "natural_abundance_percent": 4.6832, "tests_on_radicals": {"with s-like spin": {"all_electron_a_in_HSE06_MHz": -416, "VASP's_error_percent": {"HSE06": 1, "r²SCAN": -5, "PBEsol": 2}}, "with pure p spin": {"all_electron_a_in_HSE06_MHz": -145, "VASP's_error_percent": {"HSE06": 3, "r²SCAN": -15, "PBEsol": 8}}, "VASP's_error_in_b_in_HSE06_percent": -1}}}, "about_the_shells": "No symmetry was imposed on the runs. The approximate point group has those of the crystal's operations that keep the nearby atoms within 0.07 Å (0.2 Å in a flexible network, if its bonds match), and the main spins and their couplings within 15%, in HSE06 or on a mesh if one was run. Spins and tensors are averaged over it, since the supercell and its k-point often have less symmetry than the defect. Where they split like nuclei by more than that, the group found is too low. A shell is the nuclei of one element that lie about as far from the defect's middle and whose principal values match within about 5% of the largest, by symmetry or by chance. Its values are their mean, and its place, neighbours and axis are those of one of them. Only the defect's own atoms, those with the most spin and the most strongly coupled are given, and none that lies nearly as close to the defect's image in the next cell. The values are for one frozen structure, whose spin can be gathered on fewer atoms than ESR finds. A real centre that hops or tunnels between like distortions shows their average, and one on another of the host's sites may differ.", "approximate_point_group": "Td", "shells": [{"nucleus": "³³S", "count": 1, "role": "the defect's own", "place_Å": "0.00 0.00 0.00", "from_the_nearest_atom_with_the_most_spin_Å": 2.51, "neighbours": "4 Ge at 2.51 Å", "spin_on_each_atom": {"HSE06": 0.045, "DD-PBE0": 0.055, "r²SCAN": 0.047, "PBEsol": 0.063, "PBEsol on the mesh": 0.062}, "spin_in_its_sphere_in_HSE06": {"s": 0.066, "p": -0.025, "d": 0.001}, "isotropic_a_MHz": {"HSE06": 374, "DD-PBE0": 344, "r²SCAN": 360, "PBEsol": 319, "PBEsol on the mesh": 307}, "axial_b_MHz": {"HSE06": 0.0, "DD-PBE0": 0.0, "r²SCAN": 0.0, "PBEsol": 0.0, "PBEsol on the mesh": 0.0}, "principal_values_in_HSE06_MHz": [374, 374, 374], "quadrupole_coupling_eQVzz/h_MHz": {"HSE06": 0.0, "DD-PBE0": 0.0, "r²SCAN": 0.0, "PBEsol": 0.0, "PBEsol on the mesh": 0.0}}, {"nucleus": "⁷³Ge", "count": 4, "role": "the one with the most spin in HSE06", "place_Å": "1.45 1.45 -1.45", "neighbours": "3 Si at 2.39 Å and 1 S at 2.51 Å", "spin_on_each_atom": {"HSE06": 0.121, "DD-PBE0": 0.112, "r²SCAN": 0.12, "PBEsol": 0.102, "PBEsol on the mesh": 0.103}, "spin_in_its_sphere_in_HSE06": {"s": 0.006, "p": 0.057}, "isotropic_a_MHz": {"HSE06": -17.4, "DD-PBE0": -15.6, "r²SCAN": -18.0, "PBEsol": -13.5, "PBEsol on the mesh": -13.9}, "axial_b_MHz": {"HSE06": -5.9, "DD-PBE0": -5.59, "r²SCAN": -6.0, "PBEsol": -5.13, "PBEsol on the mesh": -5.21}, "principal_values_in_HSE06_MHz": [-29.2, -11.5, -11.5], "axis_of_b_in_HSE06": "0.58 0.58 -0.58"}, {"nucleus": "²⁹Si", "count": 12, "place_Å": "0.00 -5.55 5.55", "from_the_nearest_atom_with_the_most_spin_Å": 5.97, "neighbours": "4 Ge at 2.40 to 2.41 Å", "spin_on_each_atom": {"HSE06": 0.008, "DD-PBE0": 0.008, "r²SCAN": 0.009, "PBEsol": 0.008, "PBEsol on the mesh": 0.009}, "spin_in_its_sphere_in_HSE06": {"s": 0.001, "p": 0.002}, "isotropic_a_MHz": {"HSE06": -13.1, "DD-PBE0": -13.3, "r²SCAN": -13.6, "PBEsol": -13.7, "PBEsol on the mesh": -13.3}, "axial_b_MHz": {"HSE06": -0.62, "DD-PBE0": -0.64, "r²SCAN": -0.7, "PBEsol": -0.62, "PBEsol on the mesh": -0.64}, "principal_values_in_HSE06_MHz": [-14.3, -12.6, -12.4], "axis_of_b_in_HSE06": "0.74 0.48 -0.48"}, {"nucleus": "⁷³Ge", "count": 12, "place_Å": "1.39 4.16 -4.16", "from_the_nearest_atom_with_the_most_spin_Å": 3.83, "neighbours": "4 Si at 2.40 to 2.41 Å", "spin_on_each_atom": {"HSE06": 0.009, "DD-PBE0": 0.01, "r²SCAN": 0.009, "PBEsol": 0.01, "PBEsol on the mesh": 0.009}, "spin_in_its_sphere_in_HSE06": {"s": 0.002, "p": 0.002, "d": 0.001}, "isotropic_a_MHz": {"PBEsol": -7.41, "PBEsol on the mesh": -4.97}, "axial_b_MHz": {"HSE06": -0.33, "DD-PBE0": -0.32, "r²SCAN": -0.34, "PBEsol": -0.29, "PBEsol on the mesh": -0.28}, "principal_values_in_HSE06_MHz": [-8.19, -7.35, -7.06], "axis_of_b_in_HSE06": "0.80 0.42 -0.42"}, {"nucleus": "²⁹Si", "count": 12, "place_Å": "2.78 -0.02 -2.78", "from_the_nearest_atom_with_the_most_spin_Å": 2.39, "neighbours": "4 Ge at 2.39 to 2.41 Å", "spin_on_each_atom": {"HSE06": 0.01, "DD-PBE0": 0.01, "r²SCAN": 0.009, "PBEsol": 0.011, "PBEsol on the mesh": 0.011}, "spin_in_its_sphere_in_HSE06": {"p": -0.001, "d": 0.002}, "isotropic_a_MHz": {"HSE06": 4.0, "DD-PBE0": 3.12, "r²SCAN": 4.52, "PBEsol": 2.51, "PBEsol on the mesh": 2.38}, "axial_b_MHz": {"HSE06": 0.24, "DD-PBE0": 0.19, "r²SCAN": 0.25, "PBEsol": 0.13, "PBEsol on the mesh": 0.04}, "principal_values_in_HSE06_MHz": [4.49, 3.98, 3.52]}, {"nucleus": "⁷³Ge", "count": 12, "place_Å": "4.16 6.93 -4.16", "from_the_nearest_atom_with_the_most_spin_Å": 6.69, "neighbours": "4 Si at 2.40 Å", "spin_on_each_atom": {"HSE06": 0.001, "DD-PBE0": 0.001, "r²SCAN": 0.001, "PBEsol": 0.001, "PBEsol on the mesh": 0.001}, "spin_in_its_sphere_in_HSE06": {"s": 0.001}, "isotropic_a_MHz": {"PBEsol": -3.67, "PBEsol on the mesh": -0.91}, "axial_b_MHz": {"HSE06": -0.01, "DD-PBE0": -0.01, "r²SCAN": -0.01, "PBEsol": -0.01, "PBEsol on the mesh": 0.01}, "principal_values_in_HSE06_MHz": [-2.85, -2.83, -2.82]}, {"nucleus": "⁷³Ge", "count": 12, "place_Å": "1.39 6.93 -6.93", "from_the_nearest_atom_with_the_most_spin_Å": 7.75, "neighbours": "4 Si at 2.40 Å", "spin_on_each_atom": {"HSE06": 0.003, "DD-PBE0": 0.004, "r²SCAN": 0.003, "PBEsol": 0.004, "PBEsol on the mesh": 0.003}, "spin_in_its_sphere_in_HSE06": {"s": 0.001, "p": 0.001}, "isotropic_a_MHz": {"HSE06": -2.02, "DD-PBE0": -2.33, "r²SCAN": -2.04, "PBEsol": -2.21, "PBEsol on the mesh": -1.92}, "axial_b_MHz": {"HSE06": -0.1, "DD-PBE0": -0.1, "r²SCAN": -0.11, "PBEsol": -0.1, "PBEsol on the mesh": 0.01}, "principal_values_in_HSE06_MHz": [-2.23, -1.99, -1.85], "axis_of_b_in_HSE06": "0.98 0.13 -0.13"}, {"nucleus": "⁷³Ge", "count": 12, "place_Å": "4.17 1.39 1.39", "from_the_nearest_atom_with_the_most_spin_Å": 3.93, "neighbours": "4 Si at 2.39 to 2.40 Å", "spin_on_each_atom": {"HSE06": 0.002, "DD-PBE0": 0.002, "r²SCAN": 0.003, "PBEsol": 0.002, "PBEsol on the mesh": 0.003}, "isotropic_a_MHz": {"HSE06": -1.88, "DD-PBE0": -1.74, "r²SCAN": -1.92, "PBEsol": -1.59, "PBEsol on the mesh": -2.31}, "axial_b_MHz": {"HSE06": -0.1, "DD-PBE0": -0.09, "r²SCAN": -0.1, "PBEsol": -0.09, "PBEsol on the mesh": -0.12}, "principal_values_in_HSE06_MHz": [-2.07, -1.82, -1.74], "axis_of_b_in_HSE06": "0.75 -0.47 -0.47"}], "agreement_between_methods": {"about": "Each is against HSE06. The overlap is 1 − Σ|s − s′|/Σ(|s| + |s′|) over all atoms, and is 1 where their spins are the same. The counts and the mean are over the shells above that have a principal value of 5 MHz or more in HSE06, and the mean is of the changes' sizes, in the principal value whose axis lies nearest to that of HSE06's largest.", "DD-PBE0": {"overlap_of_the_atoms'_spins": 0.96, "shells_with_the_same_sign_of_a": "4 of 4", "same_strongest_shell": true, "mean_change_in_the_largest_principal_value_percent": 5}, "r²SCAN": {"overlap_of_the_atoms'_spins": 0.97, "shells_with_the_same_sign_of_a": "4 of 4", "same_strongest_shell": true, "mean_change_in_the_largest_principal_value_percent": 3}, "PBEsol": {"overlap_of_the_atoms'_spins": 0.92, "shells_with_the_same_sign_of_a": "4 of 4", "same_strongest_shell": true, "mean_change_in_the_largest_principal_value_percent": 10}}, "host_crystal": {"space_group": "F-43m", "primitive_cell_Å": ["2.7734 -2.7734 0.0000", "-2.7734 0.0000 -2.7734", "2.7734 2.7734 0.0000"], "supercell_matrix": [[3, 6, 3], [3, 0, 3], [3, 0, -3]], "nearest_image_Å": 16.6}, "run_times": ["a rough start in PBEsol or PBEsol+U, an HSE06 relaxation, and the couplings in HSE06 and then in the three other methods, and in PBEsol on a mesh, in VASP (216 atoms): 6,495 s on 32 vCPUs (AMD EPYC)."]}